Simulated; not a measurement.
{"material": "amorphous Si₇₉Al₁₁Ba₁₀ oxide", "family": "silicate glasses and oxynitrides", "design": {"base": "Si", "second": "Ba", "second_percent": 10, "third": "Al", "third_percent": 11, "fourth": null, "fourth_percent": 0, "nitrogen": 0}, "nominal_atomic_percent": {"Al": 3.87, "Ba": 3.51, "O": 64.85, "Si": 27.77}, "method": "The learned potential PET-MAD-S 1.6 cooled 6 melts of about 101 atoms (starting temperature 4000 to 4500 K) at 88 to 99 K/ps, with its pressure corrected to DFT's, to 45% of their starting temperature, and then to 300 K in a few ps. r²SCAN+rVV10 then relaxed each glass's atoms and volume at 0 K. Springs kept the hot anions from pairing. So fast a quench leaves more disorder than a real glass has, and the composition may really crystallise or unmix. VASP then calculated the cells in r²SCAN+rVV10 at one k-point, without spin. A cell counts as relaxed if no force is over 0.15 eV/Å. A learned potential proposes how the ions follow a strain or a field, and directions in which it slides are pinned. That can leave one cell's modulus a fifth too high. The moduli are Voigt's averages, an upper bound. Neighbours are counted within 1.32 times the cation's usual distance to its three nearest anions, and their means are over the cations. The mean bond length averages each kind of bond's median. The formation energy is from the elements' crystals and molecules, whose runs had their own cutoff and k-meshes, with no correction. The electrons' responses are plain r²SCAN's. The spectrum is of independent electrons on a finer mesh, with the empty bands raised by HSE06's shift. Tauc's line is fitted where α is 30,000 to 200,000 per cm, and no gap is given where it ends well below the cells' lowest transitions. The index is at 633 nm, from ε∞ in a finite field, with that spectrum's dispersion.", "check_against_measurements": {"summary": "Against measurements on dense films and bulk glasses of oxides and oxynitrides, this method's mean error, and its root-mean-square error in a change, were: density 1% low and 5% (45 cases); Young's modulus 18% low and 21% (29 cases); index 1% high and 3% (34 cases); dielectric constant κ 3% low and 37% (76 cases); Tauc gap 13% low and 23% (31 cases, and 1 with no value). Over amorphous materials of all sorts, they were 1% high and 2% for 50 bond lengths, and 1% high and 13% for 53 coordination numbers. No formation energy or thermal conductivity was compared.", "properties": {"density": {"bar": "met", "least_change_taken_as_resolved": "12%"}, "Young's modulus": {"bar": "missed, with an error in a change of 21% (23% among films), against a bar of 11% and 64% for predicting no change", "least_change_taken_as_resolved": "26%"}, "refractive index": {"bar": "missed, with an error in a change of 4.1% among films, against a bar of 3.5% and 19% for predicting no change", "least_change_taken_as_resolved": "7%"}, "dielectric constant κ": {"bar": "missed, with an error in a change of 37% (45% among films), against a bar of 15% and 90% for predicting no change", "least_change_taken_as_resolved": "57%"}, "Tauc gap": {"bar": "missed, with an error in a change of 23%, against a bar of 9% and 39% for predicting no change", "least_change_taken_as_resolved": "26%"}, "mean bond length": {"bar": "missed, with an error in a change of 2.7% among films, against a bar of 2% and 22% for predicting no change", "least_change_taken_as_resolved": "4%"}, "mean coordination number": {"bar": "missed, with an error in a change of 13% (15% among films), against a bar of 10% and 69% for predicting no change", "least_change_taken_as_resolved": "17%"}}}, "density_g_per_cm3": {"mean": 2.671, "standard_error": 0.03, "cells": 6}, "youngs_modulus_gpa": {"mean": 62.93, "standard_error": 1.431, "cells": 5}, "refractive_index": {"mean": 1.513, "standard_error": 0.003, "cells": 4}, "static_dielectric_constant": {"mean": 5.279, "standard_error": 0.072, "cells": 4}, "tauc_gap_ev": {"mean": 6.866, "standard_error": 0.077, "cells": 4}, "mean_coordination": {"mean": 4.352, "standard_error": 0.03, "cells": 6}, "mean_bond_length_angstrom": {"mean": 1.847, "standard_error": 0.015, "cells": 6}, "formation_energy_ev_per_atom": {"mean": -3.038, "standard_error": 0.01, "cells": 6}, "reuss_lower_bound_on_youngs_modulus_gpa": 53.328, "neighbours": {"Al": {"O": {"number": 4.083, "median_distance_angstrom": 1.749}}, "Ba": {"O": {"number": 7.381, "median_distance_angstrom": 2.889}}, "O": {"Al": {"number": 0.249, "median_distance_angstrom": 1.749}, "Ba": {"number": 0.394, "median_distance_angstrom": 2.889}, "Si": {"number": 1.715, "median_distance_angstrom": 1.622}}, "Si": {"O": {"number": 4.012, "median_distance_angstrom": 1.622}}}, "spectrum": {"note": "Near and below the gap it includes the defect states that so fast a quench leaves.", "photon_energy_ev": [5.9, 6.4, 6.9, 7.4, 7.9, 8.4, 8.9, 9.4, 9.9], "epsilon_2": [0.005, 0.022, 0.046, 0.1, 0.205, 0.436, 0.683, 0.944, 1.224]}, "notes_on_the_results": {"remarks": ["Cell 2 gave no elastic constants. They came out unstable, which this method's noise can cause.", "HSE06's highest filled and lowest empty levels at Γ, which may be a defect's, lie 5.61, 5.60, 5.66, 5.77 eV apart in the cells. It puts the six levels on each side of the gap 1.06 eV further apart, on average, than r²SCAN does.", "Tauc's line is fitted to the cells' mean r²SCAN spectrum of independent electrons, raised by that much, where α is 30,000 to 200,000 cm⁻¹. α first reaches 10,000 cm⁻¹ at 6.95 eV and 100,000 cm⁻¹ at 8.40 eV.", "The cells' own indices are 1.510, 1.519, 1.518, 1.504, and those cells' mean density is 2.638 g/cm³."]}, "run_times": ["melt and quench on the learned potential PET-MAD-S 1.6 (with VASP's single points, to correct its pressure), 6 runs (100 to 102 atoms): 6,577 to 7,485 s each on 4 vCPUs (AMD EPYC).", "r²SCAN+rVV10 relaxation in VASP, 6 runs (100 to 102 atoms): 449 to 1,007 s each on 16 vCPUs (AMD EPYC, Intel Xeon).", "r²SCAN response to a field in VASP, 4 runs (100 to 102 atoms): 781 to 2,926 s each on 16 vCPUs (AMD EPYC, Intel Xeon).", "r²SCAN+rVV10 force constants in VASP, 4 runs (100 to 102 atoms): 628 to 1,452 s each on 16 vCPUs (AMD EPYC).", "r²SCAN+rVV10 elastic constants in VASP, 5 runs (100 to 102 atoms): 781 to 1,456 s each on 16 vCPUs (AMD EPYC, Intel Xeon).", "HSE06 levels in VASP, 4 runs (100 to 102 atoms): 136 to 250 s each on 16 vCPUs (AMD EPYC, Intel Xeon).", "r²SCAN optical spectrum in VASP, 4 runs (100 to 102 atoms): 597 to 978 s each on 16 vCPUs (AMD EPYC, Intel Xeon).", "r²SCAN response to a field in VASP (again, by damped steps, as the Born charges had missed their sum rule), 2 runs (100 to 102 atoms): 2,104 to 3,103 s each on 16 vCPUs (AMD EPYC).", "r²SCAN+rVV10 elastic constants in VASP, with no result: 1,133 s on 16 vCPUs (Intel Xeon)."]}